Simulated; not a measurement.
{"formula": "SmPd2Al3", "space_group": "P6/mmm", "property": "sound speeds, the Debye temperature, and rough estimates of the thermal conductivity", "method": {"name": "Christoffel's equation for sound, starting from the crystal as relaxed in r²SCAN+rVV10", "program": "dft", "run_in": "r²SCAN+rVV10", "by_quantity": ["Debye temperature, longitudinal speed of sound, transverse speed of sound: r²SCAN+rVV10, from the elastic constants"], "in_general": "The elastic constants, from strained cells in the ground state's own method, give the speeds and the Debye temperature. Cahill's model gives the conductivity of a glass, and Slack's formula a rough one for the crystal, with no scattering calculated and the anharmonicity guessed from Poisson's ratio. In our test on 51 measured crystals, with r²SCAN's elastic constants, Slack's was typically off by a factor of 2.6, either way. The ground state's own program gives the stresses. Our own scripts fit the elastic constants to them, and apply the published formulas.", "caveats": ["Our PAW files hold the 4f electrons of Sm in the core, as those of a trivalent ion, so its 4f moments and levels are left out unless a method treats that shell by name."]}, "structure": {"cell": {"a": 5.391, "c": 4.206}, "sites": [["Sm", "1a", 0, 0, 0], ["Pd", "2c", "1/3", "2/3", 0], ["Al", "3g", 0.5, 0, 0.5]], "relaxed_in": "r²SCAN+rVV10", "starting_structure": "a measured one from the Crystallography Open Database"}, "values": {"longitudinal_sound_speed_of_a_polycrystal_in_km/s": 5.56, "shear_sound_speed_of_a_polycrystal_in_km/s": 3.13, "Debye_mean_of_the_sound_speeds_in_km/s": 3.47, "highest_sound_speed_in_any_direction_in_km/s": 6.04, "lowest_sound_speed_in_any_direction_in_km/s": 2.99, "acoustic_impedance_of_a_polycrystal_in_MRayl": 38.7, "Debye_temperature_from_the_elastic_constants_in_K": 397, "least_lattice_thermal_conductivity_at_300_K_by_Cahill's_model_in_W/(m_K)": 0.87, "lattice_thermal_conductivity_at_300_K_by_Slack's_formula_in_W/(m_K)": null}, "notes_on_the_results": {"notes": ["Sound, from the elastic constants by the DFT code's r²SCAN+rVV10: in a polycrystal 5.56 km/s lengthwise and 3.13 in shear, from a bulk modulus of 124 GPa, a shear modulus of 68.1 GPa and a density of 6.97 g/cm³. Its acoustic impedance is 38.7 MRayl.", "The three waves' speeds in km/s are 5.36, 3.17 and 2.99 along a; 6.04, 3.17 and 3.17 along c. Over all directions they range from 2.99 to 6.04.", "Debye temperature: 397 K, from a mean speed of 3.47 km/s, which is over the single crystal's directions and weights the slowest waves most.", "Cahill's model gives 0.87 W/(m K) at 300 K for the conductivity that its lattice would have as a glass, which is roughly the least that it could have.", "In r²SCAN+rVV10 it is a metal, whose electrons carry and scatter heat, so Slack's estimate is left out."]}, "run_times": {"this_calculation": ["r²SCAN+rVV10 relaxation in a fixed cell for the elastic constants, 4 runs (6 atoms, 2,704 k-points): from 8 s (1 step) to 63 s (3 steps) on 16 vCPUs, summing to 2.4 min."]}}